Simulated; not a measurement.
{"property": "capture of carriers at a defect's level", "host": "monoclinic HfO₂", "formula": "HfO2", "space_group": "P2_1/c", "defect": "La on a site of Hf next to W on a site of Hf", "symbol": "La_Hf–W_Hf", "level": "(+2/+1)", "method": "Every value is calculated by DFT, and not measured, in our plane-wave PAW DFT code. Each is under its method's name: the screened hybrid HSE06; DD-r²SCAN, which is r²SCAN with a share of 1/ε∞ = 0.22 of unscreened exact exchange; the middle-range hybrid HISS; or plain r²SCAN, whose gap is too narrow. The cell has 144 sites, on r²SCAN's lattice, with one mean-value k-point and smooth cutoffs centred on 510 eV (HSE06 and HISS) and 540 eV (DD-r²SCAN and r²SCAN). Each charge's start came from a search of many sites, shapes and spins in r²SCAN and HSE06, on an earlier build. HSE06 relaxed those starts. To find two states that a downhill path joins, one charge's structure is then given the other charge and relaxed. Each method relaxed both states at those spins, and followed each along the line through the minima, with closed shells kept unpolarised. Lower electronic states were searched for at both minima's structures, and not at the other points. The points take a looser SCF tolerance than the default, which moved a test's energy by under 0.2 meV. Where the carrier leaves its orbital on the defect, the difference of the two curves is extended as a straight line. Levels have Kumagai and Oba's correction (Phys. Rev. B 89, 195205), and count from that method's own band edges. The ions beyond the cell are added, as a second vibration that a point charge displaces, to the relaxation energies, Huang–Rhys factors, light, barriers and cross-sections. Cross-sections follow Alkauskas, Yan and Van de Walle (Phys. Rev. B 90, 075202), on each method's anharmonic curves. All take HSE06's electron–phonon coupling with the bands within 26 meV of the edge, uncorrected for the cell's charge, and a point charge's Sommerfeld factor at HSE06's harmonic mean mass. That analysis is by our own code. There is no spin–orbit coupling, dispersion term, vibrational entropy or narrowing of the gap by vibrations.", "lab_check": {"result": "This kind missed most of the marks that were set before it was compared with measurements. Only its levels passed. The figures are HSE06's, mostly for Si, Ge and GaN, and no gate oxide or silicon nitride was checked.", "levels": "Passed in HSE06 and DD-r²SCAN, and missed in the other two. 55 of 57 were found, and missed by 0.13 eV on average (10% of the gap), and by up to 0.67. DD-r²SCAN's missed by 0.13, HISS's by 0.18 and r²SCAN's by 0.28. Differences within a host missed by 0.14 eV, which is 90% of their mean size, though those over 0.2 eV had the right sign in 93% of pairs. The only three in oxides (Ga₂O₃ and ZnO) were all about 0.4 eV too shallow (34 to 71% of their depth). HSE06's gaps of GaN and AlN are 8% too narrow, and the other hybrids' 5 to 16% too wide. Oxides' gaps may be further off.", "relaxation_energies": "Missed. 20 were too large by 0.17 eV on average (53% of the measured mean), as an offset and not a factor, and the other hybrids' were larger still. In GaN about 0.07 eV of that comes from how the measured ones are defined. Changes within a host were good to 28%, and those over 0.1 eV had the right sign in 96% of pairs. Ten phonon energies were 37% too low, largely as they leave out the ions beyond the cell.", "light": "Missed. All 16 energies were too low, by 0.45 eV on average (17%; DD-r²SCAN's missed by 12% and HISS's by 11%) and by up to 1.3 in ZnO, though changes over 0.2 eV within a host all had the right sign. Ten widths in GaN were within 11% on average, but their order was unreliable.", "cross_sections": "Missed badly. 30 of 44 got a value. The 16 that release under three times their relaxation energy were off by a median factor of 10, and by up to 10⁵. The other 14 were off by a median factor of about 6,000, and by up to 10¹⁰ or more, nearly all too low, as were all 7 at attractive centres.", "barriers": "Missed. The cross-sections' own had a value for only 11, which missed by 0.02 eV on average, or as much as their size. Of the 16 classical barriers on the curves, 8 were under 0.1 eV, and the rest were 0.12 to 2.3 eV. So a high barrier or a small cross-section here doesn't show that the real capture is slow."}, "known_error": "A random sample, of 69 levels of 25 defects, was repeated in HSE06 in a cell about twice as large, at one k-point. In gaps over 2 eV the levels moved by 0.3% of the gap on average, the relaxation energies by 1.5% of their mean and the barriers by 5% of theirs. In narrower gaps those were 1.3%, 7% and 27%, the last mostly in a few cases. Cross-sections typically moved under twofold, but at worst by over 10⁵ (in Ge). By the later, fuller set of those repeats, about one in nine distances between the minima, and one in seven Huang–Rhys factors, moved by 10% or more. Searching 26 crossings in all coordinates changed their barriers by about 20% of their mean, and lowered 5 by over 0.1 eV. In a small cell, VASP's HSE06 repeated 172 sums of the two relaxation energies to 0.3% of their mean in the wider gaps, and to 0.5% in the narrower. In one more it ended in another electronic state, and was 55% higher. A barrier that rests on an extended curve is rough. Searching 61 defects again, with three times the random moves, found a lower state at 7 of their 183 stable charges (4%).", "definitions": "Q is the mass-weighted distance along the straight line from the higher charge's minimum (x = 0) to the lower's (x = 1). A charge's relaxation energy is its energy at the other's structure above its own minimum. Its phonon energy is from the cell's curvature along Q about that minimum, and its Huang–Rhys factor counts the phonons in its relaxation. A barrier on the curves is the least classical energy at which the two states meet, with the carrier at its band's edge. Tunnelling or a crossing off the line can make a real activation energy far lower, and a repulsive centre's field adds to it. Marcus's is (released − λ)²/4λ, for the mean relaxation energy λ, where the two are within twofold. A capture is inverted if it releases more than the final charge's relaxation energy. Light's energies are vertical ones, between the level and that band's edge. They're given where they lie in the gap and both charges keep the carrier on the defect, and don't show that it glows. A width is at half height, for a Gaussian. It takes one vibration along the line for all those in the cell, and so is narrower than they would give wherever soft and stiff ones both take part. A cross-section is for direct capture by many phonons alone, into one final structure, and is the coefficient over √(3kT/m), with the density-of-states mass. It leaves out capture through excited or hydrogen-like states, other vibrations, Auger capture and light, so a real one can be far larger. The carrier is taken to be in its band, though many oxides trap holes by themselves. A host's atom between the sites, with an empty site beside it, has sometimes just swung aside by about 1 Å, with its bonds whole. A small v is a vacancy.", "notes_with_values_in_HSE06_unless_they_name_another_method": ["In this host HSE06 traps a hole with no defect, about 0.11 eV from its band's edge. So a defect binds one only by as much as its level is deeper than that.", "Some of these results are doubtful; see the notes after them."], "band_gap_eV": {"HSE06": 5.72, "DD-r²SCAN": 6.58, "HISS": 6.58, "r²SCAN": 4.59}, "level_above_valence_band_eV": {"HSE06": 0.12, "DD-r²SCAN": 0.59, "HISS": 0.61}, "distance_between_the_minima_u½Å": {"HSE06": 3.15, "DD-r²SCAN": 3.38, "HISS": 3.53}, "longest_move_of_an_atom_Å": {"HSE06": 0.15, "DD-r²SCAN": 0.16, "HISS": 0.17}, "part_of_each_relaxation_energy_from_ions_beyond_the_cell_eV": 0.28, "states": [{"charge": 2, "net_spin_μB": 1, "structure_in_HSE06": "One La lies on a 7-fold site of Hf, with 7 O at 2.25 to 2.47 Å. One W lies on a 7-fold site of Hf, with 7 O at 1.83 to 2.27 Å. Those two atoms are 3.37 Å apart.", "relaxation_is_a_rough_one_from_an_extended_curve_in": "HSE06, DD-r²SCAN and HISS", "relaxation_energy_eV": {"HSE06": 0.9, "DD-r²SCAN": 1.17, "HISS": 1.29}, "phonon_energy_meV": {"HSE06": 25, "DD-r²SCAN": 26, "HISS": 27}, "Huang_Rhys_factor": {"HSE06": 29.0, "DD-r²SCAN": 37.0, "HISS": 41.0}}, {"charge": 1, "net_spin_μB": 0, "structure_in_HSE06": "One La lies on a 7-fold site of Hf, with 7 O at 2.24 to 2.48 Å. One W lies on a 7-fold site of Hf, with 7 O at 1.83 to 2.25 Å. Those two atoms are 3.38 Å apart.", "relaxation_energy_eV": {"HSE06": 1.22, "DD-r²SCAN": 1.35, "HISS": 1.46}, "phonon_energy_meV": {"HSE06": 29, "DD-r²SCAN": 29, "HISS": 29}, "Huang_Rhys_factor": {"HSE06": 36.0, "DD-r²SCAN": 41.0, "HISS": 44.0}}], "electron_capture": {"reaction": "La_Hf–W_Hf(+2) + e⁻ → La_Hf–W_Hf(+1)", "centre": "attractive", "energy_released_eV": {"HSE06": 5.6, "DD-r²SCAN": 5.99, "HISS": 5.97}, "barrier_on_the_curves_eV": {"HSE06": "over 2.5", "DD-r²SCAN": "over 2.5", "HISS": "over 2.5"}, "Marcus's_barrier_eV": {"HSE06": "over 2.5", "DD-r²SCAN": "over 2.5", "HISS": "over 2.5"}, "emitted_light_eV": {"HSE06": 4.38, "DD-r²SCAN": 4.64, "HISS": 4.5}, "its_width_at_0_K_eV": {"HSE06": 0.54, "DD-r²SCAN": 0.55, "HISS": 0.56}, "doubts_on_the_cross_section": "In HSE06 the capture releases over three times its relaxation energy, where one vibration gives far too little, and other routes usually take over. An attractive centre often captures much faster through its hydrogen-like states.", "direct_multiphonon_cross_section_at_300_K_cm²": {"HSE06": "under 1e-24", "DD-r²SCAN": "under 1e-24", "HISS": "under 1e-24"}, "in_HSE06": {"coupling_eV_per_u½Å": 0.0077, "coupling_taken_at": "La_Hf–W_Hf(+2)", "Sommerfeld_factor_at_300_K": 21.0}}, "hole_capture": {"reaction": "La_Hf–W_Hf(+1) + h⁺ → La_Hf–W_Hf(+2)", "centre": "repulsive", "energy_released_eV": {"HSE06": 0.12, "DD-r²SCAN": 0.59, "HISS": 0.61}, "barrier_rests_on_an_extended_curve_in": "HSE06 and DD-r²SCAN", "barrier_on_the_curves_eV": {"DD-r²SCAN": 0.08}, "Marcus's_barrier_eV": {"HSE06": 0.21, "DD-r²SCAN": 0.09, "HISS": 0.11}, "absorbed_light_that_frees_the_carrier_eV": {"HSE06": 1.34, "DD-r²SCAN": 1.94, "HISS": 2.07}, "direct_multiphonon_cross_section_at_300_K_cm²": {"HSE06": 1.9e-19, "DD-r²SCAN": 1.7e-17, "HISS": 6.6e-18}, "its_range_among_the_hybrids_in_decades": 2.0, "in_HSE06": {"coupling_eV_per_u½Å": 0.075, "coupling_taken_at": "La_Hf–W_Hf(+2)", "Sommerfeld_factor_at_300_K": 0.0014, "coefficient_at_300_K_cm³_per_s": 1.2e-12, "cross_section_cm²": {"150 K": 3.9e-22, "450 K": 2.8e-18}, "its_activation_energy_near_300_K_eV": 0.2}}, "agreement_between_methods": {"the_level_lies": {"in the gap's lower half": "HSE06, DD-r²SCAN and HISS"}, "the_lower_barrier_on_the_curves_is": {"the hole's": "HSE06, DD-r²SCAN and HISS"}, "the_electron's_capture_is": {"inverted": "HSE06, DD-r²SCAN and HISS"}, "the_hole's_capture_is": {"not inverted": "HSE06, DD-r²SCAN and HISS"}, "range_of_λ_among_the_hybrids_as_percent_of_its_mean": 26}, "atoms_in_HSE06": {"orbital_that_takes_the_carrier": "By Löwdin's projections at x = 0.5 and one k-point, which can make like atoms differ, it has 48% on O16 (mostly p), 8% on O13 (mostly p), 7% on O17 (mostly p), 7% on O15 (mostly p) and 7% on O18 (mostly p), and 24% on the half of the atoms that is furthest from the defect.", "bonds_and_near_distances_that_change_most_Å_from_+2_to_+1": ["Hf2–O16 2.286 → 2.149", "O16–Hf3 2.141 → 2.014", "O19–Hf3 2.111 → 2.224", "O16–Hf1 2.167 → 2.067", "Hf1–O14 2.196 → 2.287", "Hf1–O12 2.079 → 2.165"], "columns": "atom | place at x = 0, in Å from the defect's middle | move to x = 1, in Å | moments at x = 0 and 1, in μB | Bader charges likewise", "nearest_atoms": ["La1 | -1.21 -0.20 -1.16 | 0.00 -0.01 -0.01 | 0.00 0.00 | 2.20 2.20", "W1 | 1.21 0.20 1.16 | 0.01 -0.01 -0.01 | 0.00 0.00 | 3.22 3.21", "O1 | -0.26 -0.89 1.02 | 0.00 0.00 0.00 | 0.00 0.00 | -1.17 -1.18", "O2 | 0.08 1.56 1.75 | 0.01 0.00 -0.01 | 0.00 0.00 | -1.22 -1.23", "O3 | 0.76 0.78 -0.60 | 0.00 0.00 -0.01 | 0.00 0.00 | -1.25 -1.26", "O4 | 1.86 -1.21 2.41 | 0.00 -0.01 0.00 | 0.00 0.00 | -1.32 -1.32", "O5 | 2.85 1.14 0.32 | 0.00 0.00 0.00 | 0.00 0.00 | -1.33 -1.33", "O6 | 2.24 1.15 2.70 | 0.00 -0.01 0.00 | 0.00 0.00 | -1.33 -1.34", "O7 | -0.09 -2.02 -1.88 | -0.01 -0.01 0.04 | 0.01 0.00 | -1.34 -1.34", "O8 | 2.24 -1.39 -0.08 | -0.01 0.00 0.00 | 0.00 0.00 | -1.37 -1.37", "O9 | -2.08 1.32 -2.65 | 0.00 0.00 -0.01 | 0.00 0.00 | -1.39 -1.39", "O10 | -2.85 -1.49 0.01 | 0.00 0.00 0.00 | 0.00 0.00 | -1.40 -1.40", "O11 | -2.47 1.36 0.17 | 0.00 0.00 -0.01 | 0.00 0.00 | -1.39 -1.39", "O12 | -2.51 -1.40 -2.83 | 0.03 -0.03 -0.01 | 0.00 0.00 | -1.39 -1.40", "Hf1 | -0.97 -2.46 -3.73 | 0.14 -0.06 0.01 | 0.00 0.00 | 2.76 2.77", "O13 | 0.34 -1.05 -4.42 | -0.03 0.09 0.02 | 0.06 0.00 | -1.34 -1.36", "Hf2 | 1.66 -2.88 -1.50 | -0.02 -0.05 -0.06 | 0.00 0.00 | 2.76 2.76", "O14 | -2.00 -1.42 -5.37 | 0.02 -0.02 -0.01 | 0.00 0.00 | -1.40 -1.40", "O15 | 0.50 -4.46 -0.90 | -0.01 -0.01 0.06 | 0.05 0.00 | -1.34 -1.36", "O16 | 0.85 -3.62 -3.50 | 0.08 0.04 0.03 | 0.73 0.00 | -0.87 -1.36", "O17 | 0.35 -6.09 -4.38 | 0.00 -0.06 -0.05 | 0.05 0.00 | -1.33 -1.36", "Hf3 | 2.17 -5.16 -4.19 | -0.08 0.09 0.03 | 0.01 0.00 | 2.77 2.77", "O18 | 1.32 -4.39 -6.01 | 0.00 -0.03 -0.05 | 0.04 0.00 | -1.34 -1.36", "O19 | 3.14 -6.62 -5.36 | 0.00 0.00 0.01 | 0.00 0.00 | -1.40 -1.41"]}, "curves_in_HSE06": {"columns": "x | Q in u½Å | the cell's energy in eV above its own minimum, of La_Hf–W_Hf(+2) | of La_Hf–W_Hf(+1). Brackets mark a point that the curve leaves out, as one charge's electrons are changing their state there or before it, and a dash one that wasn't obtained.", "points": ["-1.77 | -5.57 | 2.604 | 6.701", "-1.31 | -4.13 | 1.405 | 4.753", "-0.87 | -2.75 | 0.610 | 3.175", "-0.47 | -1.47 | 0.169 | 1.980", "0.00 | 0.00 | 0.000 | 0.938", "0.25 | 0.79 | 0.042 | 0.534", "0.50 | 1.57 | 0.147 | 0.241", "0.75 | 2.36 | (0.250) | 0.061", "1.00 | 3.15 | (0.282) | 0.000", "1.38 | 4.34 | (0.422) | 0.146", "1.77 | 5.56 | (0.857) | 0.610", "2.15 | 6.77 | (1.626) | 1.411", "2.54 | 8.00 | (2.792) | 2.613"]}, "host_crystal": {"primitive_cell_Å": ["5.1136 0.0000 -0.0068", "0.0000 5.1816 0.0000", "-0.8647 0.0000 5.2237"], "supercell_matrix": [[-1, 2, -1], [1, 2, 1], [2, -1, -1]], "nearest_image_Å": 12.4, "means_over_directions_in_r²SCAN": {"optical_permittivity": 4.55, "static_permittivity": 17.6, "mean_longitudinal_optical_phonon_meV": 83}, "masses_of_one_band_and_valley_in_HSE06": {"electron": {"density_of_states": 1.6, "harmonic_mean": 1.3}, "hole": {"density_of_states": 3.1, "harmonic_mean": 2.7}}}, "notes_on_the_results": {"notes_with_values_in_HSE06_unless_they_name_another_method": ["This La_Hf–W_Hf(+2) lies 0.30 eV above the lowest that was found at that charge, and so is metastable. The level between the two charges' lowest states is at 0.42 eV from the valence band's edge.", "In r²SCAN a carrier spread over the cell on relaxing, so there are no values.", "With no defect, this host traps two holes in HSE06 as an O–O bond, and this level is little deeper than that, if at all. "]}, "run_times": ["HSE06 relaxation and search for lower electronic states in our DFT code, 4 runs (144 atoms): 30 to 97 s each on one H100.", "HSE06 in our DFT code: both charges' relaxations, the points of both curves, and the searches for lower electronic states (144 atoms): 304 s on one H100.", "HSE06 relaxation of the perfect supercell, and band edges in the primitive cell, in our DFT code (144 atoms): 19 s on one H200.", "HSE06 electron–phonon couplings with the band edges in our DFT code (144 atoms): 146 s on one H100.", "DD-r²SCAN in our DFT code: both charges' relaxations, the points of both curves, and the searches for lower electronic states (144 atoms): 350 s on one H100.", "DD-r²SCAN relaxation of the perfect supercell, and band edges in the primitive cell, in our DFT code (144 atoms): 17 s on one H200.", "HISS in our DFT code: both charges' relaxations, the points of both curves, and the searches for lower electronic states (144 atoms): 347 s on one H100.", "HISS relaxation of the perfect supercell, and band edges in the primitive cell, in our DFT code (144 atoms): 49 s on one H200.", "r²SCAN in our DFT code: both charges' relaxations, the points of both curves, and the searches for lower electronic states (144 atoms): 1,336 s on 32 vCPUs (AMD EPYC 9755).", "r²SCAN relaxation of the perfect supercell, and band edges in the primitive cell, in our DFT code (144 atoms): 20 s on 32 vCPUs (AMD EPYC)."]}